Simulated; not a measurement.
{"film": "amorphous In–Zn oxide (In:Zn = 5:1)", "defect": "an oxygen vacancy", "method": "Plane-wave PAW DFT in VASP 6.6.1, with the potentials In_d, Ga_d_GW, Zn, O and H, at 450 eV, in a periodic amorphous cell of about 72 metal atoms, made self-consistent at the one k-point (¼, ¼, ¼). Each run begins with a rough one in PBEsol, which in a charged cell gives a BRMIX warning, as it starts from neutral atoms. Every run is a single point at a structure that r²SCAN relaxed in our DFT code, in a cell that a learned potential had quenched. A defect's structure is a minimum from a search about one site. It needn't be the lowest there, nor its charge the stable one. The cell has one defect for about 100 O, and a uniform background cancels any charge. Its O are matched to the perfect film's by the least movement, which also names any vacant site, and a distance from the defect is from the nearest of that site and its H. r²SCAN and LAK are meta-GGAs, and HSE06 is a screened hybrid. A shift is a core electron's binding energy, as XPS sees it, less its element's mean in the perfect cell. An initial-state shift has no hole, and is that of the depth of r²SCAN's 1s level, for the metals too. A shift with the hole comes from the cost in total energy of taking an electron from one atom's O 1s, In 3d, Ga 2p or Zn 2p shell and out of the cell, while the valence electrons relax, without spin, and the atoms and the other core electrons are held. That cost less the 1s level's depth is set against its mean over eight O, or two atoms of that metal, drawn at random from the perfect cell, and the difference is added to the initial-state shift. A defect's cell is aligned with the perfect one on the levels of the half of the atoms that lie furthest from the defect. The atoms described are any hydroxyl's O, the nearest metal to any H on metal and, where electrons are trapped, the nearby metal or pair of metals whose spheres gain most s electrons in r²SCAN. Beside an H, those must also match the metals that hold the electrons in our DFT code. If that leaves no O or no metal, the most changed one is added, which is that within 4 Å whose 1s level the defect moves most, up or down. In, Ga and Zn count as bonded to O within 2.65, 2.35 and 2.5 Å, and to H within 2.45, 2.2 and 2.25, and H to O within 1.3.", "film's_making": "The film is modelled by 7 cubic, periodic and stoichiometric cells of 174 atoms, with no surface and no hydrogen of their own. A learned potential cooled each from a melt, at 30 K/ps from 1,900 to 700 K, at no pressure. Most compositions were cooled more slowly, but those like this one then tend to crystallise. 1 more of this film's cells was dropped for beginning to crystallise. r²SCAN relaxed the cells to zero pressure, though a cube keeps a shear stress of about 1 GPa, and aged them: it put a vacancy (neutral, and +2) or a proton at each O, or a hydride beside each metal atom, relaxed, undid that and relaxed again, and kept any form that was over 0.04 eV lower with no O–O or metal–metal bond. A wider search can still find lower ones. A sputtered or ALD film isn't made so, and its structure may differ.", "known_errors": "An initial-state shift can have the wrong sign beside a defect: in our first 450 or so defects, r²SCAN's hole added 0.4 to 1.0 eV at a hydroxyl, and took 0.3 to 1.0 eV from a metal with trapped electrons, 0.2 ± 0.1 from a hydride's metal and 0.1 ± 0.2 from an O beside a vacancy. Beside a charged defect that was alone, with no free carriers, the shifts would be roughly 0.2 eV higher for each positive charge and lower for each negative one, which can be 100% of them, and that isn't added. The few drawn atoms leave the zero of the shifts with a hole unsure by about 0.04 eV, or 8% of a shift of 0.5 eV. In five defects' cells, a cutoff of 600 eV or four k-points moved r²SCAN's shifts by at most 0.01 eV, or 2% of their mean size. Between gases, such shifts were within about 5% of those of PySCF with all electrons, though each metal had only two or three gases. No larger cell was tried, and no second code has repeated a film.", "lab_check": "Against hydroxyls' measured O 1s shifts in eight crystalline hydroxides and oxyhydroxides, r²SCAN's were 14% (0.16 eV) off on average, mostly too small, which passes our bar of 25%. LAK's and HSE06's were 12% off. In amorphous InGaZnO₄, ZnGa₂O₄ and ZnAl₂O₄, seven separations of O 1s from a metal's line, less the same in that metal's own oxide, were 92% (0.23 eV) off in r²SCAN, which misses that bar, though the sources themselves scatter by 0.1 to 0.3 eV. The shifts of metal–metal bonds in GaSe and InSe had the right sign and were 33% too small, but are too few for a test. No shift at a vacancy or a hydride was checked.", "series": "XPS shifts: oxygen vacancies in amorphous In–Zn oxide (In:Zn = 5:1)", "cell": {"name": "cell 3, site 164", "atoms_with_no_defect": "In60 Zn12 O102", "side_Å": 13.24, "film's_density_g/cm³": 6.63}, "charge": "0", "metals_about_the_vacant_site_in_the_perfect_film": "In2Zn", "atoms_within_4_Å_of_the_defect_or_described_below,_by_their_numbers_in_this_cell,_xyz_in_Å": "the vacant site: 0.00 0.00 0.00; In 28: -0.66 -0.83 -0.64; In 38: -0.61 1.86 0.81; Zn 60: 1.75 0.32 -1.33; O 90: 1.04 -1.68 -1.72; O 110: -1.94 -1.92 0.66; O 78: 2.12 -1.05 1.64; O 171: -1.75 2.24 -0.96; O 74: -1.65 -0.43 -2.50; O 126: 0.69 1.65 2.47; O 145: 2.56 1.67 0.03; O 103: 0.87 1.56 -2.54; Zn 67: 2.23 -2.22 -0.06; In 24: -0.35 -2.67 2.08; In 33: 2.72 0.91 2.00; In 51: -1.19 1.69 -2.88; O 85: 3.39 -0.74 -0.93; O 135: 0.61 -3.52 0.43; O 101: -1.19 -1.04 3.23; O 157: 0.24 3.70 0.05; O 164: -2.55 2.15 1.77", "about_this_form": ["In r²SCAN this form's highest filled level lies 0.3 to 0.7 eV under the conduction edge. "], "atoms": [{"line": "O 1s of atom 90", "is": "the most changed O within 4 Å", "neighbours_(and_how_many_O_each_metal_has)": "Zn at 2.11 Å (5 O), Zn at 2.16 Å (4 O), In at 2.17 Å (5 O), In at 2.18 Å (3 O)", "from_the_defect_Å": 2.62, "in_the_perfect_film": "In at 2.08 Å (6 O), In at 2.09 Å (5 O), Zn at 2.15 Å (5 O), Zn at 2.36 Å (5 O)", "moved_from_there_Å": 0.26, "initial-state_shift_in_r²SCAN_eV": 0.09, "of_which_the_change_from_the_perfect_film_eV": 0.41, "shift_with_the_hole_eV": {"r²SCAN": -0.26, "LAK": -0.28, "HSE06": -0.27}}, {"line": "In 3d of atom 28", "is": "a metal with a share of the trapped electrons", "neighbours": "O at 2.12, 2.15 and 2.18 Å; nearest metal Zn at 2.76 Å", "from_the_defect_Å": 1.23, "in_the_perfect_film": "O at 2.08, 2.13, 2.14, 2.14, 2.40 and 2.47 Å; nearest metal Zn at 3.08 Å", "moved_from_there_Å": 0.96, "s_electrons_gained_in_r²SCAN": 0.18, "initial-state_shift_in_r²SCAN_eV": 0.66, "of_which_the_change_from_the_perfect_film_eV": 0.69, "shift_with_the_hole_eV": {"r²SCAN": -0.02, "LAK": -0.04, "HSE06": -0.03}}, {"line": "In 3d of atom 38", "is": "a metal with a share of the trapped electrons", "neighbours": "O at 2.12, 2.14, 2.17 and 2.19 Å; nearest metal In at 3.05 Å", "from_the_defect_Å": 2.12, "in_the_perfect_film": "O at 2.10, 2.13, 2.14, 2.18 and 2.21 Å; nearest metal Zn at 3.27 Å", "moved_from_there_Å": 0.04, "s_electrons_gained_in_r²SCAN": 0.06, "initial-state_shift_in_r²SCAN_eV": 0.4, "of_which_the_change_from_the_perfect_film_eV": 0.52, "shift_with_the_hole_eV": {"r²SCAN": -0.16, "LAK": -0.22, "HSE06": -0.18}}], "other_atoms_within_4_Å": {"columns": "the atom (and its neighbours), its distance from the defect in Å, its initial-state shift in r²SCAN, and the change in that from the perfect film, in eV", "rows": ["Zn 60 (4 O, was 5 O) 2.22 0.84 1.01", "O 110 (In4) 2.80 0.39 0.33", "O 78 (In2Zn) 2.88 -0.12 0.07", "O 171 (In4) 3.00 0.14 0.13", "O 74 (In4) 3.02 0.57 0.01", "O 126 (In4) 3.05 0.26 0.10", "O 145 (In3Zn) 3.06 0.50 0.15", "O 103 (InZn3) 3.11 0.45 0.17", "Zn 67 (5 O) 3.15 -0.18 0.01", "In 24 (5 O) 3.40 0.37 -0.04", "In 33 (5 O) 3.50 0.35 0.04", "In 51 (5 O) 3.54 0.19 0.06", "O 85 (In2Zn2) 3.59 0.19 0.09", "O 135 (In3Zn, was In4Zn) 3.60 -0.05 -0.23", "O 101 (In4) 3.60 0.34 0.03", "O 157 (In4) 3.71 -0.25 0.09", "O 164 (In3Zn) 3.78 -0.10 0.06"]}, "initial-state_shifts_in_r²SCAN_of_the_cell's_101_O": {"mean_change_from_the_perfect_film_of_the_13_within_4_Å_eV": 0.11, "greatest_eV": {"here": 0.71, "at_the_same_sites_in_the_perfect_film": 0.75}, "number_over_+0.8_eV": {"here": 0, "at_the_same_sites_in_the_perfect_film": 0}}, "mean_seconds_for_one_hole_on_16_vCPUs,_with_the_last_two_starting_from_r²SCAN's_orbitals": {"the start in PBEsol": 229, "r²SCAN": 371, "LAK": 496, "HSE06": 2325}, "run_times": ["r²SCAN ground state, with core levels and field gradients, in VASP, 2 runs (173 to 174 atoms): 439 to 604 s each on 16 vCPUs (AMD EPYC, Intel Xeon).", "single points with a core hole in r²SCAN, then LAK, then HSE06, in VASP, 3 runs (173 atoms): 2,523 to 4,143 s each on 16 vCPUs (AMD EPYC).", "LAK ground state, with core levels and field gradients, in VASP (173 atoms): 687 s on 16 vCPUs (AMD EPYC).", "HSE06 ground state, with core levels and field gradients, in VASP (173 atoms): 2,518 s on 16 vCPUs (Intel Xeon)."]}